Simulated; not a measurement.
{"formula": "BaCu2SnS4", "space_group": "C2", "property": "Bader charges", "method": {"name": "r²SCAN, with Bader's analysis of the density", "program": "our DFT code", "known_error": "In our tests on over 100 crystals, our DFT code's and VASP's mean charges of an element differed by 0.01 e in the median, and by about 0.3 e at most, in perchlorates, where our DFT code's match a calculation with all the electrons."}, "notes": ["A Bader charge is not an oxidation state: in a salt it's usually smaller, and in an alloy it also counts how the atoms share the space.", "Our own script averages the atoms' charges, and gives any maximum of the density on a bond between two like atoms of a non-metal or metalloid to those atoms.", "The values leave out spin–orbit coupling.", "The remaining notes are on the crystal's structure and ground state.", "r²SCAN puts Cu's and Ag's filled d levels too high, so such a compound's gap is typically 0.6 to 1.1 eV too narrow, and can close."], "values": {"mean_charges_e": {"Ba": 1.53, "Cu": 0.46, "Sn": 1.54, "S": -1.0}, "mean_basin_volumes_Å3": {"Ba": 27.2, "Cu": 16.8, "Sn": 17.8, "S": 28.6}}, "structure": {"cell": {"a": 10.816, "b": 6.32, "c": 7.514, "beta": 131.18}, "sites": [["Ba", "2a", 0, 0, 0], ["Cu", "4c", 0.2003, 0.9423, 0.6227], ["Sn", "2b", 0, 0.505, 0.5], ["S", "4c", 0.1715, 0.7397, 0.8357], ["S", "4c", 0.1765, 0.2696, 0.4968]], "relaxed_in": "r²SCAN", "starting_structure": "a calculated one from the Alexandria database"}, "ground_state": {"method": "r²SCAN", "program": "our DFT code", "energy_above_hull_meV_per_atom": 29, "magnetic_order": "none"}, "notes_on_the_results": {"notes": ["The remaining notes are on the crystal's structure and ground state.", "The crystal lies 29 meV per atom above another structure of this formula, one from the Materials Project in space group P3_121."]}, "run_times": {"this_property": ["Our DFT code, r²SCAN single point with Bader charges (8 atoms, 6×6×6 k-mesh): 31 s on 4 vCPUs (AMD EPYC)."]}}